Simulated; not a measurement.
{"material": "amorphous SiO₂/largely crystalline HfO₂ with an oxide layer of 75% Pm and 25% Lu", "family": "dipole layers between amorphous silica and largely crystalline hafnia", "design": {"dopant": "Pm", "codopant": "Lu", "share": 25}, "added_cations_1e14_per_cm2": {"Lu": 1.81, "Pm": 5.44}, "method": "Learned potentials made this structure. NEP89 quenched the two films, and PET-MAD relaxed them, and then, with every mass set to 25 u, melted the middle of the stack at 5000 K, held it at 3200 K for 4.5 ps, cooled it to 1400 K in 9 ps and then to 100 K, and relaxed it. r²SCAN in our DFT code at 500 eV (PAW, Γ point, dipole correction) then relaxed it for up to 12 steps, towards 0.12 eV/Å. Atoms tagged 0 stayed where the potentials put them, and those tagged 2 moved as one body. The undoped stacks' and crystalline oxides' values were calculated beforehand in our DFT code, with the same PAW files. A threshold shift is the vacuum step of a blank, which is the same stack with a layer of HfO₂, less this stack's. The learned potential is poor for open 4f shells, so it melted La in place of Pm, and only the DFT relaxation tells the two apart. There Pm is trivalent, with its 4f electrons held in the core, so their levels are left out of the gap.", "check_against_measurements": "This method missed its check: for six elements, differences between mean shifts were 0.32 V off, where 0.25 was allowed and predicting no change gives 0.44. That supports a large change's direction, and not its size. The other quantities are unchecked. No measured shift was compared for Lu. No measured shift was compared for Pm.", "limits": "There is no silicon channel, gate metal or fixed charge, and the layer was put at the interface by hand. The potentials have no explicit long-range electrostatics. PET-MAD's energies favour large dipoles more than r²SCAN's do, so it probably exaggerates differences between layers. The slab's free faces can set its gap. The melt's height is fixed by an assumed volume for each oxide, which the added thickness mostly repeats.", "note": "This is one small glass. Its step scatters from glass to glass by 0.6 to 1.2 V, depending on the layer, so only the mean of many is a prediction. A state's shares are as our DFT code divides it among the atoms, and another division would give other shares.", "caution": "Some of these results are doubtful; see the notes after them.", "zero_of_the_shifts": "The blank only adds HfO₂ to HfO₂, which should shift nothing, yet its vacuum step lies 0.26 ± 0.05 V from that of the stack with no layer, for an unknown cause. So the zero of these shifts is unsure by about that much, and those from the blank were mostly more negative than the measured ones.", "threshold_shift_of_all_cells_V": {"mean": -0.465, "standard_error": 0.071, "cells": 128, "mean_from_the_stack_with_no_layer": -0.201}, "r2SCAN": {"vacuum_step_hafnia_less_silica_eV": -1.177, "slab_gap_eV": 4.185, "highest_filled_state_shares": {"O": 0.95, "Si": 0.01, "Hf": 0.04, "Pm": 0.0, "Lu": 0.0}, "lowest_empty_state_shares": {"O": 0.39, "Si": 0.0, "Hf": 0.6, "Pm": 0.0, "Lu": 0.0}, "threshold_shift_V": -0.719, "largest_force_left_eV_per_angstrom": 0.108, "dopants": {"Lu": {"effective_coordination_number": 4.16, "oxygen_bond_angstrom": 2.123, "share_of_its_oxygens_on_Si": 0.38, "share_of_its_oxygens_on_Hf": 0.62}, "Pm": {"effective_coordination_number": 5.49, "oxygen_bond_angstrom": 2.346, "share_of_its_oxygens_on_Si": 0.55, "share_of_its_oxygens_on_Hf": 0.55}}, "Si_O_Si_bridges": 39, "oxygens_on_one_Si": 19, "O_O_bonds": 0}, "structure_from_the_learned_potentials": {"cell_angstrom": [10.5, 10.5, 29.0], "elements": "O O O O Si Si O Si Si Si Si O O Si O O O O Si O O O Si O O O Si Si O Si Si Si Si O O O O Si O O O Si O Si O O O O Si O O O O O O Si Si O Si O O O O O Si O O O O Si O O Hf O O O O O O O O O O O O O O Hf O Hf O Hf O O Hf O O O O O Hf Hf O Hf O O O O O Hf O Hf Hf Hf O Hf O Hf O Hf O O O O O O Hf Hf Hf O Hf O O O Hf Hf Hf O O O O Hf Hf O O O Pm O Pm Pm O O Pm Lu Lu O O O O O Pm Pm O O", "tags": "11100110101111110100100100100100010101110111101110000011010011101010010111211112112221122211221212112121222222211222121212121112221211212112111211111111111111111111", "positions_angstrom": [[1.506, 3.251, 10.52], [10.029, 0.972, 14.142], [0.663, 9.671, 15.732], [1.158, 9.436, 7.086], [10.282, 9.322, 7.893], [4.818, 7.711, 12.395], [7.526, 9.459, 10.328], [3.871, 9.848, 6.401], [9.928, 6.724, 12.144], [7.702, 5.45, 6.352], [3.824, 0.217, 9.284], [3.206, 7.203, 9.88], [0.983, 7.355, 12.323], [1.96, 9.539, 19.313], [3.16, 4.819, 16.45], [9.739, 5.064, 12.007], [6.388, 6.367, 6.153], [9.539, 9.824, 11.996], [8.786, 3.986, 8.745], [4.925, 8.612, 6.231], [10.296, 4.403, 8.943], [4.45, 1.598, 8.722], [5.206, 7.167, 6.914], [9.148, 7.432, 10.903], [5.641, 7.363, 8.479], [8.546, 9.056, 5.313], [2.398, 1.941, 11.063], [4.771, 2.083, 7.209], [7.656, 3.997, 5.618], [1.2, 4.626, 9.652], [1.164, 9.407, 5.475], [3.706, 4.853, 7.809], [9.131, 0.048, 5.716], [4.691, 5.078, 9.148], [3.899, 6.18, 6.873], [8.086, 3.817, 10.201], [9.299, 10.493, 7.345], [8.375, 4.148, 11.781], [6.536, 0.914, 11.893], [3.873, 2.389, 11.375], [9.624, 7.906, 7.432], [9.07, 9.054, 10.665], [2.949, 5.55, 12.102], [6.238, 10.032, 11.173], [4.927, 9.977, 10.201], [0.422, 7.996, 5.067], [2.454, 0.629, 10.063], [5.39, 6.767, 11.111], [4.72, 6.685, 9.633], [3.931, 3.467, 6.977], [6.352, 2.299, 7.077], [4.395, 0.877, 6.166], [0.125, 0.099, 5.009], [2.744, 9.601, 5.216], [1.176, 7.061, 16.171], [5.171, 8.171, 17.087], [9.46, 7.758, 5.797], [9.3, 7.195, 13.537], [7.792, 2.586, 6.423], [8.871, 6.288, 5.576], [7.145, 4.824, 12.54], [8.752, 2.762, 12.522], [4.989, 6.803, 13.697], [8.246, 1.367, 5.434], [2.314, 6.833, 11.297], [8.867, 2.793, 7.634], [0.712, 2.143, 16.59], [2.251, 5.004, 8.508], [7.91, 5.144, 7.958], [0.743, 8.466, 16.816], [3.472, 9.816, 7.989], [10.189, 9.398, 9.501], [7.208, 2.459, 18.891], [1.578, 1.423, 12.374], [1.591, 9.464, 23.988], [0.508, 4.288, 14.689], [4.213, 7.167, 17.92], [6.219, 4.979, 15.855], [8.58, 5.87, 20.446], [6.833, 5.966, 23.991], [5.885, 3.876, 18.042], [0.587, 9.322, 20.157], [1.905, 7.714, 22.171], [9.648, 9.469, 23.938], [9.645, 5.973, 23.946], [9.251, 0.721, 18.218], [8.094, 10.086, 16.077], [5.686, 0.716, 23.559], [4.435, 4.223, 21.978], [8.277, 5.969, 22.469], [8.505, 9.535, 20.157], [9.527, 7.616, 19.837], [4.435, 0.716, 21.973], [7.161, 4.218, 22.175], [9.916, 4.341, 19.834], [7.16, 0.717, 22.175], [5.989, 6.002, 19.551], [4.391, 5.976, 23.936], [6.643, 0.761, 18.1], [5.895, 2.672, 20.291], [5.689, 4.218, 23.563], [10.177, 0.782, 19.981], [7.159, 7.718, 22.177], [7.153, 5.658, 17.616], [1.908, 0.716, 22.171], [9.688, 0.718, 21.985], [9.647, 2.467, 23.94], [6.834, 9.468, 23.991], [1.906, 4.22, 22.165], [3.023, 9.465, 22.455], [4.392, 9.469, 23.928], [1.935, 2.515, 18.148], [7.876, 9.478, 18.038], [0.443, 0.716, 23.566], [9.687, 4.22, 21.986], [5.685, 7.717, 23.564], [5.773, 8.948, 18.464], [0.443, 4.217, 23.567], [0.428, 6.158, 19.712], [0.441, 7.715, 23.569], [1.753, 0.601, 18.916], [1.59, 5.962, 23.989], [1.963, 8.669, 17.947], [1.59, 2.47, 23.982], [8.7, 5.644, 16.255], [9.939, 8.57, 17.787], [9.883, 4.032, 16.333], [3.026, 5.968, 22.458], [8.275, 9.468, 22.467], [4.393, 2.468, 23.927], [4.874, 4.311, 19.888], [6.834, 2.467, 23.987], [4.043, 3.984, 14.12], [8.495, 4.101, 18.335], [8.278, 2.467, 22.465], [4.822, 7.597, 19.901], [3.024, 2.469, 22.453], [8.642, 2.375, 20.34], [0.624, 2.582, 19.91], [9.688, 7.714, 21.985], [3.491, 6.116, 20.314], [4.738, 3.651, 15.942], [9.813, 0.763, 16.175], [4.435, 7.716, 21.975], [5.718, 1.88, 15.299], [8.704, 2.507, 15.817], [2.206, 5.991, 18.216], [5.868, 8.964, 12.408], [4.876, 4.237, 12.011], [7.286, 6.533, 14.391], [6.47, 7.436, 16.492], [4.485, 9.207, 16.102], [7.484, 1.184, 13.91], [5.016, 0.614, 16.774], [0.2, 2.785, 13.244], [3.241, 8.108, 12.186], [7.971, 7.43, 18.535], [1.099, 6.002, 10.46], [3.273, 9.167, 20.172], [3.125, 3.758, 19.204], [2.504, 5.792, 14.478], [0.849, 9.734, 13.22], [3.625, 2.099, 17.077], [0.602, 4.237, 17.975]]}, "structure_after_r2SCAN": {"cell_angstrom": [10.5, 10.5, 29.0], "elements": "O O O O Si Si O Si Si Si Si O O Si O O O O Si O O O Si O O O Si Si O Si Si Si Si O O O O Si O O O Si O Si O O O O Si O O O O O O Si Si O Si O O O O O Si O O O O Si O O Hf O O O O O O O O O O O O O O Hf O Hf O Hf O O Hf O O O O O Hf Hf O Hf O O O O O Hf O Hf Hf Hf O Hf O Hf O Hf O O O O O O Hf Hf Hf O Hf O O O Hf Hf Hf O O O O Hf Hf O O O Pm O Pm Pm O O Pm Lu Lu O O O O O Pm Pm O O", "tags": "11100110101111110100100100100100010101110111101110000011010011101010010111211112112221122211221212112121222222211222121212121112221211212112111211111111111111111111", "positions_angstrom": [[1.549, 3.19, 10.533], [10.462, 0.974, 14.034], [1.299, 9.679, 15.528], [1.158, 9.436, 7.086], [10.282, 9.322, 7.893], [4.988, 7.649, 12.416], [7.684, 9.493, 10.357], [3.871, 9.848, 6.401], [10.083, 6.732, 12.096], [7.702, 5.45, 6.352], [3.929, 0.18, 9.29], [3.271, 7.186, 9.951], [1.12, 7.43, 12.281], [2.694, 9.681, 19.157], [3.61, 4.557, 16.506], [9.839, 5.059, 11.989], [6.388, 6.367, 6.153], [9.74, 9.825, 12.026], [8.786, 3.986, 8.745], [4.925, 8.612, 6.231], [10.303, 4.403, 8.991], [4.45, 1.598, 8.722], [5.206, 7.167, 6.914], [9.311, 7.447, 10.853], [5.641, 7.363, 8.479], [8.546, 9.056, 5.313], [2.596, 1.961, 11.03], [4.771, 2.083, 7.209], [7.656, 3.997, 5.618], [1.232, 4.585, 9.674], [1.164, 9.407, 5.475], [3.706, 4.853, 7.809], [9.131, 0.048, 5.716], [4.711, 5.066, 9.13], [3.899, 6.18, 6.873], [8.118, 3.782, 10.213], [9.299, 10.493, 7.345], [8.518, 4.088, 11.778], [6.72, 0.84, 12.05], [4.046, 2.527, 11.204], [9.624, 7.906, 7.432], [9.222, 9.078, 10.698], [3.104, 5.506, 12.188], [6.394, 10.032, 11.215], [5.095, 10.018, 10.196], [0.422, 7.996, 5.067], [2.592, 0.577, 10.134], [5.477, 6.67, 11.108], [4.766, 6.655, 9.642], [3.931, 3.467, 6.977], [6.352, 2.299, 7.077], [4.395, 0.877, 6.166], [0.125, 0.099, 5.009], [2.744, 9.601, 5.216], [1.895, 7.081, 16.13], [5.814, 8.187, 16.891], [9.46, 7.758, 5.797], [9.424, 7.19, 13.468], [7.792, 2.586, 6.423], [8.871, 6.288, 5.576], [7.27, 4.718, 12.553], [9.002, 2.725, 12.495], [5.227, 6.729, 13.703], [8.246, 1.367, 5.434], [2.437, 6.784, 11.384], [8.867, 2.793, 7.634], [1.364, 2.228, 16.472], [2.251, 5.004, 8.508], [7.91, 5.144, 7.958], [1.455, 8.534, 16.686], [3.472, 9.816, 7.989], [10.284, 9.436, 9.492], [7.914, 2.565, 18.849], [1.919, 1.451, 12.414], [2.394, 9.606, 23.864], [1.047, 4.358, 14.554], [4.894, 7.172, 17.756], [6.688, 4.988, 15.828], [9.34, 6.002, 20.315], [7.637, 6.107, 23.867], [6.593, 3.947, 17.993], [1.335, 9.444, 20.018], [2.709, 7.855, 22.047], [10.452, 9.61, 23.814], [10.449, 6.114, 23.821], [9.96, 0.827, 18.108], [8.685, 10.22, 16.012], [6.49, 0.858, 23.435], [5.239, 4.365, 21.854], [9.081, 6.111, 22.345], [9.254, 9.637, 20.049], [10.266, 7.742, 19.696], [5.239, 0.858, 21.849], [7.965, 4.36, 22.051], [10.65, 4.474, 19.688], [7.964, 0.859, 22.051], [6.712, 6.134, 19.458], [5.195, 6.118, 23.812], [7.343, 0.834, 18.167], [6.64, 2.816, 20.263], [6.493, 4.359, 23.438], [10.952, 0.921, 19.835], [7.963, 7.859, 22.053], [7.806, 5.741, 17.487], [2.712, 0.858, 22.047], [10.491, 0.859, 21.861], [10.451, 2.609, 23.816], [7.638, 9.609, 23.867], [2.71, 4.361, 22.041], [3.827, 9.607, 22.331], [5.196, 9.61, 23.804], [2.658, 2.711, 17.962], [8.575, 9.595, 17.958], [1.247, 0.857, 23.442], [10.49, 4.361, 21.862], [6.489, 7.858, 23.439], [6.423, 9.03, 18.223], [1.247, 4.358, 23.442], [1.18, 6.31, 19.555], [1.244, 7.856, 23.445], [2.459, 0.745, 18.776], [2.393, 6.104, 23.865], [2.69, 8.781, 17.798], [2.394, 2.611, 23.858], [9.21, 5.635, 16.031], [10.658, 8.692, 17.657], [10.471, 4.112, 16.249], [3.83, 6.109, 22.334], [9.079, 9.609, 22.343], [5.196, 2.61, 23.803], [5.601, 4.431, 19.773], [7.638, 2.609, 23.862], [4.53, 3.924, 14.101], [9.193, 4.214, 18.215], [9.081, 2.609, 22.341], [5.527, 7.714, 19.752], [3.828, 2.61, 22.329], [9.414, 2.525, 20.228], [1.371, 2.731, 19.736], [10.492, 7.856, 21.861], [4.205, 6.261, 20.18], [5.324, 3.564, 15.872], [10.473, 0.848, 16.062], [5.239, 7.857, 21.851], [6.4, 1.876, 15.28], [9.358, 2.573, 15.682], [2.923, 6.052, 18.142], [6.029, 8.88, 12.36], [5.056, 4.276, 11.978], [7.532, 6.394, 14.275], [7.105, 7.443, 16.303], [5.144, 9.237, 15.912], [8.027, 1.079, 13.866], [5.768, 0.561, 16.773], [0.513, 2.879, 13.136], [3.414, 8.057, 12.268], [8.667, 7.538, 18.383], [1.222, 5.905, 10.574], [4.021, 9.312, 20.01], [3.822, 3.888, 19.16], [2.991, 5.65, 14.544], [1.194, 9.788, 13.074], [4.37, 2.042, 17.084], [1.261, 4.403, 17.841]]}, "notes_on_the_results": {"known_limit": "Where our DFT code holds a lanthanide's 4f shell in the core, it uses pslibrary's PAW files with an added f projector. That projector was set by agreement with VASP, so a repeat in VASP isn't wholly independent. "}, "run_times": ["melt and quench of 2 cells with the learned potential PET-MAD, 64 runs (164 atoms): 3,929 to 6,379 s each on 4 vCPUs (AMD EPYC).", "r²SCAN relaxation in our DFT code, 128 runs (164 atoms): 197 to 1,053 s each on 16 vCPUs (AMD EPYC, Intel Xeon).", "HSE06 single point in our DFT code, 4 runs (164 atoms): 778 to 956 s each on 16 vCPUs (AMD EPYC, Intel Xeon)."]}